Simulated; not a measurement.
{"formula": "TiCl2", "space_group": "P-3m1", "property": "an error bar on a formation energy", "method": {"name": "BEEF-vdW's ensemble, starting from the crystal as relaxed in r²SCAN+U+rVV10 (U = 1.4 eV on Ti)", "program": "VASP 6.6.1", "settings": {"compare": "elements"}, "run_in": "BEEF-vdW", "as_run": ["Energies in BEEF-vdW, by VASP. Each spread is one standard deviation over its ensemble of functionals, with the structures and densities held.", "The crystal was relaxed again in BEEF-vdW, from its ground state's magnetic order, and its volume grew by 3.2%."], "by_quantity": ["formation energy: BEEF-vdW, with its ensemble's spread"], "in_general": "The crystal, its elements and competing phases are relaxed in BEEF-vdW, a trained functional with an ensemble of variants (Wellendorff et al., 2012). Of our 124 nonmagnetic compounds, 65% had a measured enthalpy within one spread. BEEF-vdW's formation enthalpies were 0.18 eV per atom too shallow for insulators, 0.12 for carbides, nitrides and borides, and about right for intermetallics. The spread misses errors that all variants share, as in NiO. VASP gives the energies, their parts, forces and stresses, and ASE makes the ensemble's members from the parts. Our own scripts step the structures to their minima, take differences between phases, and work out the members' spread and shares."}, "notes": ["Energies in BEEF-vdW, by VASP. Each spread is one standard deviation over its ensemble of functionals, with the structures and densities held.", "It wasn't set against any competing phase.", "BEEF-vdW is run without the Hubbard U that the ground state had on Ti, so a partly filled shell's gap may shrink or close.", "All the ensemble's functionals are GGAs, so its spread leaves out what a U or exact exchange would do to d or f electrons with moments. Our 124 test compounds had no moments."], "caution": "Some of these results are doubtful; see the notes after them.", "structure": {"cell": {"a": 3.705, "c": 5.792}, "sites": [["Ti", "1a", 0, 0, 0], ["Cl", "2d", "1/3", "2/3", 0.2416]], "relaxed_in": "r²SCAN+U+rVV10 (U = 1.4 eV on Ti)", "starting_structure": "a calculated one from the Materials Project"}, "values": {"formation_energy_in_BEEF-vdW_in_eV_per_atom": "-1.566 (relaxed again to a c axis 7% longer than its ground state's)", "spread_of_the_formation_energy_over_BEEF-vdW's_ensemble_in_eV_per_atom": "0.244 (relaxed again to a c axis 7% longer than its ground state's)"}, "notes_on_the_results": {"notes": ["The crystal was relaxed again in BEEF-vdW, from its ground state's magnetic order, and its volume grew by 3.2%.", "Formation energy: −1.566 eV per atom, with a spread of 0.244, from hcp Ti (space group P6_3/mmc) and Cl₂ molecules.", "In BEEF-vdW the crystal relaxed again to a c axis 7% longer than its ground state's. So a difference from a value for the ground state's structure may be partly the structure's."], "on_the_method": {"uncertainty_of_the_calculation": {"formation energy": "0.24 eV per atom"}}}, "run_times": {"this_calculation": ["VASP, BEEF-vdW single point, 2 runs (6 atoms, spin-polarised): 47 s (48 k-points, light settings) and 2.2 min (192 k-points) on 16 vCPUs (AMD EPYC).", "The learned potential PET-OMat, finite-difference Hessian to precondition DFT's relaxation, 3 runs (6 atoms): 7 to 10 s each on 4 vCPUs (Intel Xeon), summing to 25 s.", "VASP, BEEF-vdW relaxation, 3 runs (6 atoms, spin-polarised): from 2.9 min (72 k-points, 3 steps) to 7.0 min (72 k-points, 6 steps) on 16 vCPUs (AMD EPYC), summing to 15 min.", "VASP, BEEF-vdW single point with its error ensemble, 3 runs: from 30 s (2 atoms, 3,888 k-points) to 2.6 min (2 atoms, 1 k-point) on 16 vCPUs, summing to 5.5 min.", "Together these used 6.2 vCPU-hours."]}}